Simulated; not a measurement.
{"formula": "Rb2TeI6", "space_group": "Fm-3m", "property": "relaxed structure and ground state", "method": {"name": "LAK", "program": "VASP 6.6.1", "in_general": "The crystal is relaxed with density functional theory in VASP, a plane-wave PAW code, using LAK, a meta-GGA functional, with spin. DFT starts from a learned potential's guess (PET-MAD or PET-OMat) where that lies near the starting structure, and from the starting structure too where the guess goes far. A few collinear magnetic orders are tried wherever a moment survives, and the relaxation keeps the starting symmetry unless such an order lowers it. All this is at 0 K, for perfectly ordered crystals, without zero-point energy, spin–orbit coupling, a Hubbard U or long-range dispersion forces. VASP gives the energies, forces and stresses, and our own optimiser moves the atoms and the cell, with the stress corrected for the finite cutoff.", "caveats": ["Spin–orbit coupling, which is left out, may narrow this gap. In our tests on 207 iodides, pooled over methods from PBE and r²SCAN to hybrids and G₀W₀, it took 0.2 eV off the gap in the median, and up to 0.5."]}, "structure": {"cell": {"a": 11.822}, "sites": [["Rb", "8c", 0.25, 0.25, 0.25], ["Te", "4a", 0, 0, 0], ["I", "24e", 0.2523, 0, 0]], "relaxed_in": "LAK", "starting_structure": "a calculated one from the Materials Cloud three-dimensional crystals database, as copied in the data set Massive Atomic Diversity", "before_relaxation": {"space_group": "Fm-3m", "cell": {"a": 11.494}, "sites": [["Rb", "8c", 0.25, 0.25, 0.25], ["Te", "4a", 0, 0, 0], ["I", "24e", 0.2546, 0, 0]]}}, "values": {"volume_Å3_per_atom": 45.9, "density_g_per_cm3": 4.26, "formation_energy_eV_per_atom": -0.827, "band_gap_eV": 1.43, "least_direct_gap_eV": 1.75, "magnetic_order": "none"}, "notes_on_the_results": {"notes": ["Relaxed Rb₂TeI₆: space group Fm-3m, 9 atoms in the primitive cell, 45.90 Å³ per atom, 4.26 g/cm³", "Neighbours: Rb has 12 I at 4.18 Å [RbI₁₂ cuboctahedron]. Te has 6 I at 2.98 Å [TeI₆ octahedron]. I has 1 Te at 2.98 Å and 4 Rb at 4.18 Å.", "Formation energy: −0.827 eV per atom, from bcc Rb (space group Im-3m), trigonal Te (space group P3_121) and solid I₂ (space group Cmce).", "Magnetism: no moments survive from a start with parallel spins.", "Band gap (LAK): 1.43 eV, indirect, from X to L. The least direct gap is 1.75 eV, at L. Spin–orbit coupling, which is left out, may narrow this gap. In our tests on 207 iodides, pooled over methods from PBE and r²SCAN to hybrids and G₀W₀, it took 0.2 eV off the gap in the median, and up to 0.5."]}, "run_times": {"this_calculation": ["VASP, LAK single point (9 atoms, 16 k-points, spin-polarised, light settings): 2.8 min on 4 vCPUs (AMD EPYC).", "The learned potential PET-OMat, finite-difference Hessian to precondition DFT's relaxation, 2 runs (9 atoms): 10 to 12 s each on 4 vCPUs (AMD EPYC).", "VASP, LAK relaxation, 2 runs (9 atoms): 6.5 min (16 k-points, 4 steps) and 7.7 min (4×4×4 k-mesh, 3 steps) on 4 vCPUs (AMD EPYC).", "VASP, LAK single point with band energies (9 atoms, 3×3×3 k-mesh, bands at 60 k-points): 14 min on 4 vCPUs (AMD EPYC).", "Together these used 2.1 vCPU-hours."]}}